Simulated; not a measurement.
{"formula": "Cr2Pu3N6", "space_group": "I4/mmm", "property": "plasma frequency and Fermi velocity", "method": {"name": "r²SCAN", "program": "The DFT code and BoltzTraP2 26.3.1", "known_error": "In our tests on 28 metals, its plasma frequencies missed the measured ones by 13% in the median and were mostly too high, most of all in the magnets Fe and FeSn, at 1.7 and 2.6 times the measured."}, "notes": ["BoltzTraP2 interpolated the bands from 3575 irreducible k-points. The sums over the Fermi surface are at 300 K, without spin–orbit coupling. The plasma frequency is Drude's, unscreened. All electrons are taken to have one mean free path λ, which isn't calculated. Correlations that make electrons heavier are left out.", "In reality an actinide's 5f bands are much changed by spin–orbit coupling and by correlation, which are left out, so these figures are only a rough guide wherever those bands reach the Fermi level.", "These are the figures of the magnetic order that is given, and can change much with that order.", "The remaining notes are on the crystal's structure and ground state.", "A partly filled 5f shell has several states in r²SCAN, and a calculation can end in one that is up to 0.1 eV per atom above the lowest, with another gap and another ranking of the magnetic orders. In our tests, r²SCAN's volumes for metals with moments on plutonium ran from 6% too small to 10% too large.", "The ground state's moments on plutonium are the spins alone, without the orbital moments that spin–orbit coupling brings. The real moments on plutonium, and their order, may be quite different, and in many such metals they vanish.", "DFT can miss strong correlation in the 5f bands of plutonium, so the real states at the Fermi level may be quite different.", "r²SCAN can give a metal moments that are too large, or that the real one lacks, and can choose the wrong order."], "structure": {"cell": {"a": 3.804, "c": 18.563}, "sites": [["Cr", "4e", 0, 0, 0.3968], ["Pu", "2a", 0, 0, 0], ["Pu", "4e", 0, 0, 0.1783], ["N", "4e", 0, 0, 0.2979], ["N", "8g", 0, 0.5, 0.0841]], "relaxed_in": "r²SCAN", "starting_structure": "a calculated one from the Alexandria database"}, "values": {"plasma_frequency_eV": 1.66, "rms_fermi_velocity_1e5_m_per_s": 1.65, "resistivity_times_mean_free_path_1e-16_ohm_m2": 33.7, "lowest_plasma_frequency_eV": 0.42, "highest_plasma_frequency_eV": 2.01, "resistivity_times_mean_free_path_along_best_axis_1e-16_ohm_m2": 23.3, "resistivity_times_mean_free_path_along_worst_axis_1e-16_ohm_m2": 312}, "ground_state": {"method": "r²SCAN", "program": "dft", "energy_above_hull_meV_per_atom": 0, "magnetic_order": "antiferromagnetic"}, "notes_on_the_results": {"notes": ["The plasma frequency is 2.01 eV in the ab plane and 0.42 along c, with a root mean square of 1.66. On their own k-mesh, these sums have 0.47 states per eV and atom at the Fermi level.", "The resistivity times λ is 23.3 × 10⁻¹⁶ Ω m² in the ab plane and 312 along c, with a harmonic mean of 33.7."]}, "run_times": {"this_property": ["r²SCAN single point with band energies, 23 runs (22 atoms, 324 k-points, spin-polarised): from 63 s (bands at 44 k-points) to 4.2 min (bands at 398 k-points) on 16 vCPUs, summing to 56 min.", "BoltzTraP2, band interpolation and Boltzmann transport, 5 runs (22 atoms, 24 bands): from 7 s (98 irreducible k-points) to 24 s (1,296 irreducible k-points) on 4 vCPUs (AMD EPYC), summing to 55 s.", "BoltzTraP2, band interpolation and Boltzmann transport (22 atoms, 24 bands, 3,575 irreducible k-points): 76 s on 32 vCPUs (Intel Xeon).", "Together these used 16 vCPU-hours."]}}